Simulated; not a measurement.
{"formula": "Ba2NiCuSb2", "space_group": "P-6m2", "property": "Mössbauer parameters", "of": {"nucleus": "121Sb"}, "method": {"name": "r²SCAN+rVV10", "program": "dft", "known_error": "In our tests its isomer shifts missed 16 measured ones by 0.5 mm/s on average, and its quadrupole couplings missed 83 measured ones of various elements, three of them Sb's, by 10% in the median."}, "notes": ["The parameters are for atoms at rest. Velocities are for the γ ray of 37.13 keV. The coupling is eQVzz, for the ground level's tabulated quadrupole moment Q of −543 mb (Stone, IAEA, INDC(NDS)-0833, 2021). A site's number counts its element's sites in the structure's order.", "The hyperfine field rests on the calculated magnetic order, leaves out its orbital and dipolar parts, and isn't given as a value. At Sb in Pd₂MnSb it was 15% too large (Phys. Rev. C 13, OSTI 7362589).", "The isomer shift is against InSb, from the density at the nucleus by a straight line that is fitted to the measured shifts of 16 sites. In our tests that line put InSb itself at +0.47 mm/s, and not at zero. How well it ranks similar crystals hasn't been tested.", "Spin–orbit coupling is left out, which can move the gradients at and beside Sb. In our tests it moved some heavy elements' by next to nothing, and Bi's in Bi₂Se₃ by over half.", "The gradients are those of the magnetic state, whose order, uneven filling of the orbitals or slight distortion can give a site a gradient or an asymmetry that the structure's symmetry forbids."], "caution": "Some of these results are doubtful; see the notes after them.", "values": {"sites": {"Sb1": {"isomer_shift_mm_per_s": 1.64, "quadrupole_coupling_mm_per_s": 4.41, "Vzz_1e21_V_per_m2": -10.1, "asymmetry": 0, "Vzz_axis": "along c", "contact_hyperfine_field_T": null}, "Sb2": {"isomer_shift_mm_per_s": 1.61, "quadrupole_coupling_mm_per_s": 3.77, "Vzz_1e21_V_per_m2": -8.6, "asymmetry": 0, "Vzz_axis": "along c", "contact_hyperfine_field_T": null}}, "mean_isomer_shift_mm_per_s": 1.63}, "structure": {"cell": {"a": 4.465, "c": 9.794}, "sites": [["Ba", "2g", 0, 0, 0.2463], ["Ni", "1c", "1/3", "2/3", 0], ["Cu", "1f", "2/3", "1/3", 0.5], ["Sb", "1d", "1/3", "2/3", 0.5], ["Sb", "1e", "2/3", "1/3", 0]], "relaxed_in": "r²SCAN+rVV10", "starting_structure": "a calculated one from the Open Quantum Materials Database"}, "ground_state": {"method": "r²SCAN+rVV10", "program": "dft", "energy_above_hull_meV_per_atom": 65, "magnetic_order": "ferromagnetic", "kind_of_order_is_decided_in_this_method": false}, "notes_on_the_results": {"notes": ["At Sb1 the calculation gives a contact hyperfine field of zero.", "At Sb2, a coarser mesh of k-points changes the quadrupole coupling by 0.38 mm/s.", "At Sb2 the calculation gives a contact hyperfine field of +1.4 T, counted as positive along the crystal's net spin moment.", "By Löwdin's projections, Sb1's valence shell holds 1.54 s and 4.05 p electrons, of which the p orbital along the axis of Vzz holds 1.41 electrons, and the two across it 1.32 each on average; Sb2's valence shell holds 1.53 s and 3.87 p electrons, of which the p orbital along the axis of Vzz holds 1.37 electrons, and the two across it 1.25 each on average. These counts move charge from anions to cations, so they compare only between sites with like neighbours, and to about 0.03 electron. In our tests an imbalance of under 0.2 electron followed the gradient poorly. In a few test crystals an s electron was worth about −19 mm/s of shift, and a p electron +1.", "The remaining notes are on the crystal's structure and ground state.", "The magnetic order is undecided, since the lowest states are too close to rank with confidence. DFT often gives a metal weak moments that the real one lacks, so this one's may not be real."]}, "run_times": {"this_property": ["r²SCAN+rVV10 single point with electric field gradients, 2 runs (6 atoms, spin-polarised): 58 s (1,372 k-points) and 87 s (2,916 k-points) on 16 vCPUs (AMD EPYC).", "r²SCAN+rVV10 single point (6 atoms, 605 k-points, spin-polarised): 2.0 min on 4 vCPUs (AMD EPYC).", "Together these used 47 vCPU-minutes."]}}